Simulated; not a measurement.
{"formula": "Mg5Pd6Al", "space_group": "Immm", "property": "relaxed structure and formation energy", "method": {"name": "r²SCAN", "program": "dft", "known_error": "On alloys and other crystals with few anions or none in our tests, it missed measured formation enthalpies by 0.05 eV per atom and volumes by 1.5% on average. Its competing phases and elements may have used any of our builds. Put on one zero, their energies agreed within 0.13 meV per atom in nine of ten, but about one magnetic run in fifty ended in another state."}, "notes": ["The hull is built from a list of measured and predicted phases of these elements, in the same method. Most of those were relaxed by a learned potential and then loosely by DFT, which in a few left the potential's cell as it was.", "In our tests the cohesive energies of 22 transition metals missed by 0.4 eV per atom on average, and a compound carries its elements' errors in proportion.", "The states at the Fermi level are averaged over about 0.1 eV.", "A label such as Mg1 counts that element's sites, in the structure's order.", "The formation energy is relative to hcp Mg, fcc Pd (ferromagnetic in r²SCAN, unlike the real metal; the moments lower that metal by about 10 meV per Pd atom) and fcc Al.", "Our list of phases has no other structure of this formula, so none was compared."], "values": {"formation_energy_eV_per_atom": -0.762, "energy_above_hull_meV_per_atom": 0, "cohesive_energy_eV_per_atom": 3.82, "band_gap_eV": 0.0, "states_at_fermi_level_per_eV_per_atom": 0.38, "unenhanced_sommerfeld_coefficient_mJ_per_K2_per_mol_of_atoms": 0.9, "density_g_per_cm3": 7.06, "volume_Å3_per_atom": 15.42, "magnetic_order": "none", "dimensions_of_bonding": 3, "is_polar": false, "nearest_neighbours_Å": {"Pd–Al": 2.63, "Mg–Pd": 2.69}, "neighbours": {"Mg1": "8 Pd (4 at 2.69 and 4 at 2.77 Å), 4 Mg at 3.13 Å and 2 Al at 3.13 Å", "Mg2": "8 Pd (4 at 2.69, 2 at 2.71 and 2 at 2.75 Å) and 4 Mg (2 at 3.11 and 2 at 3.13 Å)", "Mg3": "8 Pd (4 at 2.74, 2 at 2.75 and 2 at 2.76 Å) and 6 Mg (2 at 3.11 and 4 at 3.13 Å)", "Pd1": "2 Al at 2.67 Å, 6 Mg (2 at 2.71, 2 at 2.75 and 2 at 2.77 Å) and 5 Pd (1 at 2.97 and 4 at 3.09 Å)", "Pd2": "1 Al at 2.63 Å, 7 Mg at 2.69 to 2.76 Å and 3 Pd (1 at 3.04 and 2 at 3.09 Å)", "Al": "8 Pd (4 at 2.63 and 4 at 2.67 Å) and 6 Mg (2 at 3.13 and 4 at 3.17 Å)"}, "lowest_mixture_of_other_formulas": [{"formula": "Mg3Pd4Al", "space_group": "I4/mmm", "share_of_atoms": 0.667, "formation_energy_eV_per_atom": -0.78, "structure_is_from": "Alexandria"}, {"formula": "MgPd", "space_group": "Pm-3m", "share_of_atoms": 0.333, "formation_energy_eV_per_atom": -0.717, "structure_is_from": "the Materials Project"}], "energy_above_that_mixture_meV_per_atom": -3}, "structure": {"cell": {"a": 4.439, "b": 6.267, "c": 13.306}, "sites": [["Mg", "2a", 0, 0, 0], ["Mg", "4i", 0, 0, 0.3295], ["Mg", "4j", 0.5, 0, 0.1655], ["Pd", "4h", 0, 0.2367, 0.5], ["Pd", "8l", 0, 0.2572, 0.1616], ["Al", "2d", 0.5, 0, 0.5]], "relaxed_in": "r²SCAN", "before_relaxation": {"source": "a calculated one from the Alexandria database", "space_group": "Immm", "cell": {"a": 4.325, "b": 6.765, "c": 12.972}, "sites": [["Mg", "2a", 0, 0, 0], ["Mg", "4i", 0, 0, 0.3282], ["Mg", "4j", 0.5, 0, 0.1635], ["Pd", "4h", 0, 0.232, 0.5], ["Pd", "8l", 0, 0.2593, 0.1625], ["Al", "2d", 0.5, 0, 0.5]]}}, "notes_on_the_results": {"notes": ["DFT reaches this structure both by itself and after a learned potential has taken the relaxation's first steps. No distortion of lower symmetry was looked for, except any that an order of spins or orbitals brings, so the crystal may be unstable against one.", "The relaxed crystal is itself among the listed phases, one from Alexandria.", "No lower state came from starting with parallel spins."]}, "run_times": {"relaxation_and_ground_state": ["The learned potential PET-MAD, first guess at the structure, which DFT may not use (12 atoms): 16 s on 4 vCPUs (AMD EPYC).", "r²SCAN single point, 6 runs (12 atoms): from 12 s (200 k-points, light settings) to 32 s (480 k-points) on 4 vCPUs (AMD EPYC), summing to 1.9 min.", "r²SCAN relaxation, 2 runs (12 atoms): 12 s (192 k-points, 5 steps) and 20 s (480 k-points, 10 steps) on 16 vCPUs (AMD EPYC).", "r²SCAN relaxation (12 atoms, 96 k-points, 7 steps): 27 s on 4 vCPUs (AMD EPYC).", "r²SCAN single point with band energies (12 atoms, 243 k-points, bands at 220 k-points): 15 s on 16 vCPUs (AMD EPYC).", "Together these used 23 vCPU-minutes."]}}